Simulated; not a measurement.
{"formula": "Li(NH3)2NH2", "space_group": "C222_1", "property": "electric field gradients and quadrupole couplings", "method": {"name": "r²SCAN+rVV10", "program": "dft", "known_error": "In our tests on 74 crystals, 83 quadrupole couplings of various elements lay typically 10% from the measured ones, and within 25% four times in five, though small ones can be far off."}, "notes": ["The gradients are for atoms at rest. Vzz is the tensor's principal value of largest size. A coupling is the size of eQVzz/h, for the isotope's tabulated quadrupole moment Q (Stone, IAEA, INDC(NDS)-0833, 2021). A site's number counts its element's sites in the structure's order.", "Our tests had no ²H, and no ¹⁴N in a molecule. Where water or a CH₃, NH₃ or NH₄ group turns, a measured coupling is an average, and can be far smaller.", "The remaining notes are on the crystal's structure and ground state.", "The gap in r²SCAN+rVV10 is typically 20 to 30% too narrow, by our tests."], "caution": "Some of these results are doubtful; see the notes after them.", "structure": {"cell": {"a": 5.21, "b": 13.807, "c": 4.854}, "sites": [["Li", "4b", 0, 0.0858, 0.25], ["N", "4a", 0.7826, 0, 0], ["N", "8c", 0.2565, 0.1649, -0.0122], ["H", "8c", 0.0674, 0.3642, 0.5288], ["H", "8c", 0.2034, 0.1326, 0.8069], ["H", "8c", 0.1586, 0.5119, 0.8409], ["H", "8c", 0.2086, 0.2646, 0.4388]], "relaxed_in": "r²SCAN+rVV10", "starting_structure": "a guess, made by putting other elements into another crystal's structure, and relaxing or resizing it with learned potentials"}, "values": {"sites": {"Li": {"Vzz_1e21_V_per_m2": -0.21, "asymmetry": 0.42, "isotope": "7Li", "quadrupole_coupling_size_MHz": 0.2, "highest_NQR_line_MHz": 0.103}, "N1": {"Vzz_1e21_V_per_m2": -7.39, "asymmetry": 0.8, "Vzz_axis": "at 89° to the line to its nearest atom, an H", "isotope": "14N", "quadrupole_coupling_size_MHz": 3.65, "highest_NQR_line_MHz": 3.47}, "N2": {"Vzz_1e21_V_per_m2": -7.35, "asymmetry": 0.06, "Vzz_axis": "at 67° to the line to its nearest atom, an H", "isotope": "14N", "quadrupole_coupling_size_MHz": 3.63, "highest_NQR_line_MHz": 2.78}, "H1": {"Vzz_1e21_V_per_m2": 3.45, "asymmetry": 0.11, "isotope": "2H", "quadrupole_coupling_size_MHz": 0.238, "highest_NQR_line_MHz": 0.185}, "H2": {"Vzz_1e21_V_per_m2": 3.33, "asymmetry": 0.12, "isotope": "2H", "quadrupole_coupling_size_MHz": 0.23, "highest_NQR_line_MHz": 0.18}, "H3": {"Vzz_1e21_V_per_m2": 3.88, "asymmetry": 0.12, "isotope": "2H", "quadrupole_coupling_size_MHz": 0.268, "highest_NQR_line_MHz": 0.209}, "H4": {"Vzz_1e21_V_per_m2": 3.61, "asymmetry": 0.1, "isotope": "2H", "quadrupole_coupling_size_MHz": 0.25, "highest_NQR_line_MHz": 0.194}}}, "ground_state": {"method": "r²SCAN+rVV10", "program": "dft", "energy_above_hull_meV_per_atom": 20, "magnetic_order": "none"}, "notes_on_the_results": {"notes": ["By Löwdin's projections, N1's p orbital along the axis of Vzz holds 1.82 electrons, and the two across it 1.38 each on average; N2's p orbital along the axis of Vzz holds 1.77 electrons, and the two across it 1.32 each on average. These counts move charge from anions to cations, so they compare only between sites with like neighbours, and to about 0.03 electron. In our tests such counts followed large changes of a gradient, but not always those of about 10%.", "Where the asymmetry is near 1, Vzz's sign and axis say little.", "The remaining notes are on the crystal's structure and ground state.", "The crystal's relaxation moved far from the starting structure."]}, "run_times": {"this_property": ["r²SCAN+rVV10 single point with electric field gradients (24 atoms, 216 k-points): 5 s on 16 vCPUs (Intel Xeon).", "r²SCAN+rVV10 single point (24 atoms, 216 k-points): 13 s on 16 vCPUs (Intel Xeon).", "Together these used 4.8 vCPU-minutes."]}}